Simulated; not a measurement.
{"formula": "Sr4Cu2Zn3", "space_group": "C2/m", "property": "Bader charges", "method": {"name": "r²SCAN, with Bader's analysis of the density", "program": "our DFT code", "known_error": "In our tests on over 100 crystals, our DFT code's and VASP's mean charges of an element differed by 0.01 e in the median, and by about 0.3 e at most, in perchlorates, where our DFT code's match a calculation with all the electrons."}, "notes": ["Sites are numbered by element in the order of the structure's list, and are given only where an element's atoms differ by 0.05 e or more.", "A Bader charge is not an oxidation state: in a salt it's usually smaller, and in an alloy it also counts how the atoms share the space.", "Our own script averages the atoms' charges, and gives any maximum of the density on a bond between two like atoms of a non-metal or metalloid to those atoms.", "Electrons between the atoms, as in an electride, count as an atom's unless the density has a maximum there."], "values": {"mean_charges_e": {"Sr": 1.05, "Cu": -0.85, "Zn": -0.83}, "charges_of_unlike_sites_e": {"Sr1": 0.97, "Sr2": 1.12, "Zn1": -0.38, "Zn2": -1.05}, "mean_basin_volumes_Å3": {"Sr": 27.2, "Cu": 24.0, "Zn": 29.5}}, "structure": {"cell": {"a": 16.96, "b": 4.019, "c": 7.674, "beta": 110.16}, "sites": [["Sr", "4i", 0.2338, 0, 0.197], ["Sr", "4i", 0.4256, 0, 0.6163], ["Cu", "4i", 0.4156, 0, 0.0375], ["Zn", "2a", 0, 0, 0], ["Zn", "4i", 0.0958, 0, 0.7728]], "relaxed_in": "r²SCAN", "starting_structure": "a calculated one from the Alexandria database"}, "ground_state": {"method": "r²SCAN", "program": "our DFT code", "energy_above_hull_meV_per_atom": 61, "magnetic_order": "none"}, "run_times": {"this_property": ["Our DFT code, r²SCAN single point with Bader charges (9 atoms, 405 k-points): 33 s on 16 vCPUs (Intel Xeon)."]}}